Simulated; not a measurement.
{"material": "Ag₉In₄ with Fe on 14 of 36 Ag sites and Pb on 5 of 16 In sites", "family": "alloyed compounds of solder joints and wire bonds", "design": {"compound": "Ag9In4", "pad_additive": "Fe", "pad_percent": 40, "solder_additive": "Pb", "solder_percent": 30}, "method": "r²SCAN with PAW at 550 eV and 0.25 eV of Methfessel–Paxton smearing, on a k-mesh that stands for a block about 54 Å wide (80 Å for cells of up to eight atoms). The cell and atoms are relaxed within their starting symmetry, from a measured structure or a listed one that a learned potential may have relaxed. Additives sit where the learned potential PET-MAD, by relaxing candidates, finds them lowest. The elements and rivals were relaxed beforehand in the same way. Where a crystal has no moments and its bands overlap by under 0.4 eV, its gap is given too, in r²SCAN and HSE06, without spin–orbit coupling.", "check_against_measurements": {"summary": "For plain compounds the change of volume passed its check against diffraction, where differences between two missed by 1.6 percentage points (root mean square, 106 crystals), or 2.1 for those of Fe and Co (19). So did an additive's effect on it in alloys without Fe or Co, missing by 0.8 in 10 series. The heat was compared with calorimetry on 52 crystals, and on 11 additions, whose effects it missed by 3.7 kJ for each mole of atoms, against a bar of 2.5, and the energy above rivals is unchecked.", "properties": {"change of volume": {"bar": "missed, with an error in an additive's effect of 1.01 percentage points in alloys with Fe or Co, the only ones that missed, against a bar of 1 and 1.7 for predicting no change", "least_change_taken_as_resolved": "2.2 percentage points"}, "heat of reaction": {"bar": "missed, with an error in a change of 11 kJ for each mole of atoms, against a bar of 8 and 27 for predicting no change", "least_change_taken_as_resolved": "11.1 kJ/mol of atoms"}}}, "no_result": "The electrons did not reach self-consistency.", "run_times": ["search of arrangements with the learned potential PET-MAD (52 atoms): 2,686 s on 16 vCPUs (AMD EPYC).", "a step, with no result: 15,376 s on 16 vCPUs (Intel Xeon)."]}